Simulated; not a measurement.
{"formula": "Ac3Mg2TcO9", "space_group": "P-3m1", "property": "relaxed structure and formation energy", "method": {"name": "r²SCAN", "program": "dft", "known_error": "On oxides and halides in our tests, it missed measured formation enthalpies by 0.07 eV per atom and volumes by 1% on average."}, "notes": ["A learned potential took the relaxation's first steps, and DFT finished it. No distortion of lower symmetry was looked for, except any that an order of spins or orbitals brings, so the crystal may be unstable against one.", "The values with spin–orbit coupling rest on a further run, with no atom moved and the spins started along c. All the others leave it out.", "The hull is built from a list of measured and predicted phases of these elements, in the same method. Most of those were relaxed by a learned potential and then loosely by DFT, which in a few left the potential's cell as it was.", "In our tests the cohesive energies of 22 transition metals missed by 0.4 eV per atom on average, and a compound carries its elements' errors in proportion.", "The density takes Tc's mass number as 98.", "The states at the Fermi level are averaged over about 0.1 eV.", "A label such as Ac1 counts that element's sites, in the structure's order.", "The formation energy is relative to hcp Mg, fcc Ac, hcp Tc and O₂ molecules.", "Our list of phases has no other structure of this formula, so none was compared.", "Technetium and actinium have no stable isotopes, so this crystal is radioactive.", "Without a U, r²SCAN can turn an insulating oxide or halide with moments into a metal.", "r²SCAN can give a metal moments that are too large, or that the real one lacks, and can choose the wrong order."], "caution": "Some of these results are doubtful; see the notes after them.", "structure": {"cell": {"a": 5.646, "c": 6.941}, "sites": [["Mg", "2d", "1/3", "2/3", 0.1668], ["Ac", "1a", 0, 0, 0], ["Ac", "2d", "1/3", "2/3", 0.7004], ["Tc", "1b", 0, 0, 0.5], ["O", "3e", 0.5, 0, 0], ["O", "6i", 0.1613, 0.8387, 0.3359]], "relaxed_in": "r²SCAN", "before_relaxation": {"source": "a calculated one from the Alexandria database", "space_group": "P-3m1", "cell": {"a": 5.695, "c": 6.985}, "sites": [["Mg", "2d", "1/3", "2/3", 0.1678], ["Ac", "1a", 0, 0, 0], ["Ac", "2d", "1/3", "2/3", 0.7027], ["Tc", "1b", 0, 0, 0.5], ["O", "3e", 0.5, 0, 0], ["O", "6i", 0.1618, 0.8382, 0.3353]]}}, "values": {"formation_energy_eV_per_atom": -3.059, "energy_above_hull_meV_per_atom": 0, "cohesive_energy_eV_per_atom": 6.11, "band_gap_eV": 0.0, "states_at_fermi_level_per_eV_per_atom": 0.31, "unenhanced_sommerfeld_coefficient_mJ_per_K2_per_mol_of_atoms": 0.74, "density_g_per_cm3": 8.42, "volume_Å3_per_atom": 12.77, "magnetic_order": "ferromagnetic", "kind_of_order_is_decided_in_this_method": false, "net_moment_μB_per_formula_unit": 2.0, "formation_energy_with_spin_orbit_eV_per_atom": -3.054, "band_gap_with_spin_orbit_eV": 0.0, "states_at_fermi_level_with_spin_orbit_per_eV_per_atom": 0.32, "dimensions_of_bonding": 3, "is_polar": false, "nearest_neighbours_Å": {"Tc–O": 1.95, "Mg–O": 2.0, "Ac–O": 2.64}, "neighbours": {"Mg": "6 O (3 at 2.00 and 3 at 2.05 Å) [MgO₆ octahedron]", "Ac1": "12 O at 2.82 Å [AcO₁₂ cuboctahedron]", "Ac2": "12 O (3 at 2.64, 6 at 2.83 and 3 at 3.04 Å) [AcO₁₂ cuboctahedron]", "Tc": "6 O at 1.95 Å [TcO₆ octahedron]", "O1": "2 Mg at 2.00 Å (180° apart) and 4 Ac (2 at 2.64 and 2 at 2.82 Å)", "O2": "1 Tc at 1.95 Å, 1 Mg at 2.05 Å and 4 Ac (1 at 2.82, 2 at 2.83 and 1 at 3.04 Å)"}, "shortest_distances_of_other_pairs_Å": {"Mg–Ac": 3.24, "Ac–Tc": 3.47, "Ac–Ac": 3.87, "Mg–Tc": 4.0, "Mg–Mg": 4.0}, "lowest_mixture_of_other_formulas": [{"formula": "Ac3Tc2O10", "space_group": "C2/m", "share_of_atoms": 0.333, "formation_energy_eV_per_atom": -2.751, "structure_is_by_analogy": true}, {"formula": "MgO", "space_group": "Fm-3m", "share_of_atoms": 0.267, "formation_energy_eV_per_atom": -2.973, "structure_is_from": "the Materials Project"}, {"formula": "Ac2O3", "space_group": "P-3m1", "share_of_atoms": 0.222, "formation_energy_eV_per_atom": -3.6, "structure_is_from": "the Materials Project"}, {"formula": "Ac2TcO5", "space_group": "I4/m", "share_of_atoms": 0.178, "formation_energy_eV_per_atom": -2.995, "structure_is_by_analogy": true}], "energy_above_that_mixture_meV_per_atom": -17}, "notes_on_the_results": {"notes": ["Through its 6 O, Mg shares faces with 8 Ac, and corners with 3 Mg (Mg–O–Mg 180°) and 3 Tc. Through its 12 O, Ac1 shares faces with 6 Mg, 6 Ac and 2 Tc, and corners with 12 Ac. Through its 12 O, Ac2 shares faces with 5 Mg, 6 Ac and 3 Tc, and corners with 12 Ac. Through its 6 O, Tc shares faces with 8 Ac, and corners with 6 Mg.", "The magnetic order is undecided, since the lowest states are too close to rank with confidence.", "The Tc ions lie on a symmetry axis and, by a rough count from the net moment, may have their d level partly filled. Uniform strains that split it led to no clearly lower state, but no run started from a Jahn–Teller distortion that alternates from ion to ion. So r²SCAN could have missed a gap that needs such a distortion, or an order of the orbitals or charges.", "Its Fermi level lies about 0.6 eV above a gap of about 0.4 eV, with 2 electrons between them for every 15 atoms, and about 0.2 eV below a gap of about 0.7 eV, with 1 hole between them for every 15 atoms."]}, "run_times": {"relaxation_and_ground_state": ["The learned potential PET-MAD, first guess at the structure, which DFT may not use (15 atoms): 13 s on 4 vCPUs (AMD EPYC).", "r²SCAN single point, 6 runs (15 atoms): from 28 s (5×5×5 k-mesh, spin-polarised, light settings) to 36 s (150 k-points, spin-polarised, light settings) on 4 vCPUs (Intel Xeon), summing to 3.2 min.", "r²SCAN single point, 10 runs (spin-polarised): from 12 s (30 atoms, 75 k-points, light settings) to 2.7 min (30 atoms, 72 k-points, light settings) on 16 vCPUs (Intel Xeon), summing to 11 min.", "r²SCAN single point (60 atoms, 288 k-points, spin-polarised): 18 min on 32 vCPUs (Intel Xeon).", "r²SCAN relaxation, 2 runs (spin-polarised): 2.8 min (15 atoms, 288 k-points, 8 steps) and 49 min (60 atoms, 48 k-points, 17 steps) on 16 vCPUs (Intel Xeon).", "r²SCAN single point with band energies, 2 runs (15 atoms, 1,152 k-points, spin-polarised): 84 s (bands at 131 k-points) and 97 s (bands at 3 k-points) on 16 vCPUs (Intel Xeon).", "r²SCAN single point with density of states (15 atoms, 5×5×5 k-mesh, 10×10×10 k-mesh for the density of states, spin-polarised): 25 s on 16 vCPUs (Intel Xeon).", "r²SCAN+SOC single point with density of states (15 atoms, 5×5×5 k-mesh, 10×10×10 k-mesh for the density of states): 3.8 min on 16 vCPUs (Intel Xeon).", "Together these used 28 vCPU-hours."]}}